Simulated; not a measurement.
{"formula": "PbZrF6", "space_group": "Cmme", "property": "spin–orbit splittings at the band edges", "method": {"name": "r²SCAN with spin–orbit coupling", "program": "dft", "known_error": "In our tests on 11 semiconductors with no atom heavier than tellurium, r²SCAN's split-off energies were typically 5% under the measured ones (in Carrier and Wei, arXiv:cond-mat/0403409), while its gaps are usually too narrow, and its spin splittings have had only one test against measurement (Sakano et al., arXiv:1205.3005)."}, "notes": ["The bands, and so the gap, were made self-consistent with spin–orbit coupling, with no atom moved.", "The crystal has an inversion, which with time reversal keeps every level twofold, so no band's spins are split.", "Coordinates of k are in the reciprocal axes of the conventional cell.", "The remaining notes are on the crystal's structure and ground state.", "The gap of a halide in r²SCAN is typically 25 to 35% too narrow, by our tests.", "With spin–orbit coupling a gap in r²SCAN is usually too narrow, so it needn't be nearer the real one than the gap without."], "structure": {"cell": {"a": 7.542, "b": 11.221, "c": 5.334}, "sites": [["Pb", "4g", 0, 0.25, 0.4686], ["Zr", "4a", 0.25, 0, 0], ["F", "8m", 0, 0.0701, 0.1616], ["F", "16o", 0.1871, 0.1281, 0.7441]], "relaxed_in": "r²SCAN", "starting_structure": "a calculated one from the Materials Project"}, "values": {"r²SCAN_gap_without_the_coupling_eV": 5.62, "r²SCAN_gap_with_the_coupling_eV": 5.03, "valence_top_at": "zone-boundary point k = (0, 1, 0)", "conduction_bottom_at": "zone-boundary point k = (0, 1, 0.5)", "valence_spin_splitting_meV": 0, "valence_spin_splitting_coefficient_α_eV_Å": 0, "conduction_spin_splitting_meV": 0, "conduction_spin_splitting_coefficient_α_eV_Å": 0}, "ground_state": {"method": "r²SCAN", "program": "dft", "energy_above_hull_meV_per_atom": 0, "magnetic_order": "none"}, "notes_on_the_results": {"notes": ["Without the coupling, neither edge is a threefold level that lies clear of the other bands, so no split-off energy is given."]}, "run_times": {"this_property": ["r²SCAN+SOC single point with band energies (16 atoms, 54 k-points, with a search for the band edges over many further k-points): 15 s on 16 vCPUs (AMD EPYC)."]}}